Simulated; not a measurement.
{"formula": "Tl3VS4", "space_group": "I-43m", "property": "the band gap in LAK, TASK, mTASK or HLE17, semilocal stand-ins for a hybrid", "method": {"name": "a meta-GGA made for gaps, starting from the crystal as relaxed in r²SCAN+rVV10", "program": "VASP 6.6.1", "settings": {"functional": "mTASK"}, "run_in": "mTASK", "in_general": "Each meta-GGA is self-consistent on the ground state's structure and magnetic order, without spin–orbit coupling. In our tests against measured gaps, mean errors for s–p semiconductors and wide-gap insulators were: TASK +0.1 and −0.5 eV, mTASK +0.4 and +0.5, LAK −0.2 and −2.4, HLE17 −0.3 and −1.7, and r²SCAN −0.6 and −2.5. All were low for oxides with empty d shells, and TASK averaged −0.7 in oxides and fluorides. VASP gives the levels, and our own scripts find the band edges. Any check in GPAW calls Libxc through a wrapper of our own for LAK and HLE17, and makes some of its PAW files afresh.", "caveats": ["With Tl, Pb or Bi, mTASK's gaps lay 1.0 eV over the measured ones on average in our six tests, partly for want of spin–orbit coupling."]}, "notes": ["With Tl, Pb or Bi, mTASK's gaps lay 1.0 eV over the measured ones on average in our six tests, partly for want of spin–orbit coupling."], "structure": {"cell": {"a": 7.503}, "sites": [["Tl", "6b", 0, 0.5, 0.5], ["V", "2a", 0, 0, 0], ["S", "8c", 0.1657, 0.1657, 0.1657]], "relaxed_in": "r²SCAN+rVV10", "starting_structure": "a measured one from the Crystallography Open Database"}, "values": {"band_gap_in_mTASK_in_eV": 2.53, "excess_of_the_least_direct_gap_over_the_band_gap_in_mTASK_in_eV": 0}, "notes_on_the_results": {"notes": ["Band gap in mTASK, by VASP, on the structure that r²SCAN+rVV10 gave: 2.53 eV, direct, at N.", "Band gap in r²SCAN+rVV10 itself, by our DFT code in the ground state: 2.11 eV, direct, at N."]}, "run_times": {"this_calculation": ["VASP, mTASK ground state and band-edge search (8 atoms, 4×4×4 k-mesh): 2.1 min on 16 vCPUs (Intel Xeon)."]}}